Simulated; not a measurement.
{"formula": "Sc6NiSe2", "space_group": "P-62m", "property": "electric field gradients and quadrupole couplings", "method": {"name": "r²SCAN", "program": "our DFT code", "known_error": "In our tests on 74 crystals, none a known magnet or with a U, 83 quadrupole couplings lay typically 10% from the measured ones, but small ones can be far off, and in four salts with nearly degenerate d orbitals Fe's Mössbauer splittings were mostly 1.6 to 3 times too large."}, "notes": ["The gradients are for atoms at rest. Vzz is the tensor's principal value of largest size. A coupling is the size of eQVzz/h, for the isotope's tabulated quadrupole moment Q (Stone, IAEA, INDC(NDS)-0833, 2021). A site's number counts its element's sites in the structure's order.", "The gradient at Ni is less sure than the known error says. In our repeats of gradients over 0.3 × 10²¹ V/m² that passed our other checks, our DFT code's and VASP's sizes differed by over a quarter at 17 of 48 sites of Ni and 12 of 44 of Ir, against 4% of all others.", "The gradients are those of the magnetic state, whose order, uneven filling of the orbitals or slight distortion can give a site a gradient or an asymmetry that the structure's symmetry forbids. Where it makes a site's atoms differ, the largest is given. An NQR line leaves out the hyperfine field of that order, which would split it."], "caution": "Some of these results are doubtful; see the notes after them.", "values": {"sites": {"Sc1": {"Vzz_1e21_V_per_m2": -3.43, "asymmetry": 0.3, "Vzz_axis": "at right angles to c (towards a neighbouring Ni)", "isotope": "45Sc", "quadrupole_coupling_size_MHz": 18.2, "highest_NQR_line_MHz": 3.87}, "Sc2": {"Vzz_1e21_V_per_m2": -3.02, "asymmetry": 0.41, "Vzz_axis": "along c", "isotope": "45Sc", "quadrupole_coupling_size_MHz": 16.1, "highest_NQR_line_MHz": 3.39}, "Ni": {"Vzz_1e21_V_per_m2": 8.1, "asymmetry": 0.0, "isotope": "61Ni", "quadrupole_coupling_size_MHz": 31.7, "highest_NQR_line_MHz": 15.9}, "Se": {"Vzz_1e21_V_per_m2": -6.0, "asymmetry": 0.0}}}, "structure": {"cell": {"a": 7.467, "c": 3.651}, "sites": [["Sc", "3f", 0.4005, 0, 0], ["Sc", "3g", 0.7542, 0, 0.5], ["Ni", "1a", 0, 0, 0], ["Se", "2d", "1/3", "2/3", 0.5]], "relaxed_in": "r²SCAN", "starting_structure": "a calculated one from the Alexandria database"}, "ground_state": {"method": "r²SCAN", "program": "our DFT code", "energy_above_hull_meV_per_atom": 75, "magnetic_order": "ferromagnetic", "kind_of_order_is_decided_in_this_method": false}, "notes_on_the_results": {"notes": ["At Ni and Se, a coarser mesh of k-points may change the gradient by up to a quarter, or by 0.04 × 10²¹ V/m² where it is small.", "The remaining notes are on the crystal's structure and ground state.", "The magnetic order is undecided, since the lowest states are too close to rank with confidence. DFT often gives a metal weak moments that the real one lacks, so this one's may not be real."]}, "run_times": {"this_property": ["Our DFT code, r²SCAN single point with electric field gradients, 2 runs (9 atoms, spin-polarised): 66 s (1,377 k-points) and 81 s (2,662 k-points) on 16 vCPUs (AMD EPYC)."]}}